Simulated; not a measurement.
{"material": "NbCr₂ on InAlP₂(001)", "family": "metallic compounds on III–V and II–VI semiconductors", "design": {"semiconductor": "InAlP2", "face": "(001)", "contact": "NbCr2"}, "name": "NbCr₂ on InAlP₂(001)", "semiconductor": "InAlP2", "semiconductor_face": "(001)", "contact": "NbCr2", "contact_structure": "relaxed from COD 1524739", "contact_space_group": "Fd-3m", "spin": "none, so any magnetic order is left out", "terminating_element": null, "segregated_element": null, "method": "Periodic cells of alternating semiconductor and contact, each with two interfaces and its own orientation of the contact, which takes the strain. The learned potential PET-MAD chose each cell's endings and arrangement. Our DFT code then relaxed all but the semiconductor's middle in r²SCAN (PAW, 480 eV). A barrier joins r²SCAN's Fermi level to the bulk's HSE06 band edges through the electrostatic potential in that middle, with spin–orbit coupling in the valence edge. It and the interface energy are means of the cell's two interfaces. The interface energy is against the bulk semiconductor and the strained contact, whose strain energy is the learned potential's, at the chemical potentials given, which are in the middle of any range that is left free, and against the pure element for any added atoms. That with no reservoir has each cell at the potentials that favour it least, of those that the two crystals allow with the difference between the two mixed elements held as given. A relaxation has settled once its forces are under 0.12 eV/Å and the next step promises under 0.03 eV, or once they are under 0.35 eV/Å and two steps have gained under 0.03 eV.", "check_against_measurements": {"summary": "This method failed its comparison with measurements on such contacts. Against 47 published barriers of cleanly laid contacts on III–V crystals, nearly all pure metals and two on an antimony-covered face, it was 0.30 eV off (root mean square), and 0.19 eV too low on average. The difference between two contacts on one crystal was 0.22 eV off, which is worse than the 0.17 eV of predicting none, though the difference between two semiconductors under one metal did beat that. These compounds, the ordered alloys and interface energies are unchecked. So these values are this method's, and aren't known to be a real contact's.", "properties": {}}, "notes": ["every interface is clean and at 0 K; the search lets the outer 3 to 4 Å of each crystal mix, which for a reactive metal can take up most or all of the contact, as that may be only 11 Å thick", "the search is short and can miss the lowest arrangement, and the barriers have no image lowering or band bending", "the k-mesh is shifted to leave out the zone's centre, so states at a band's very edge aren't sampled; a negative barrier means that the Fermi level lies in the band, and its size is rough", "VASP supplied the band edges' small steps from the k-mesh to the true extrema, and the spin–orbit shift", "the two mixed elements' chemical potentials differ as the energies of formation of InP and AlP do, or as nearly as the contact allows", "InAlP₂ is an ordered crystal, which stands for the alloy with equal parts"], "caution": "Some of these results are doubtful; see the notes after them.", "electron_barrier_eV": 0.88, "hole_barrier_eV": 1.35, "hse06_band_gap_eV": 2.23, "interface_energy_J_per_m2": 0.11, "interface_energy_with_no_reservoir_J_per_m2": 0.31, "values_are": "means over the cells", "cells_without_a_result": 0, "barrier_standard_error_eV": 0.14, "barrier_standard_error_is": "from the 0.14 eV by which such a contact's cells usually scatter", "chemical_potentials_against_the_elements_eV": {"In": -0.36, "Al": -1.1, "P": -0.36, "Nb": -0.04, "Cr": -0.02}, "cells": [{"contact_face": "(110)", "contact_strains_percent": [0.5, -5.2], "area_angstrom2": 96.6, "formula": "Al24Cr66In24Nb39P54", "electron_barrier_eV": 0.88, "hole_barrier_eV": 1.35, "interface_energy_J_per_m2": 0.11, "k_mesh": [4, 2, 1], "largest_force_eV_per_angstrom": 0.035, "relaxation_settled": true, "thickest_mixed_layer_angstrom": 1.7, "contact_atoms": 105, "contact_atoms_over_3.6_angstrom_from_the_semiconductors": 66, "structure_from_the_learned_potential": {"lattice_angstrom": [[8.024, 0.0, 0.0], [0.0, 12.035, 0.0], [3.372, -1.938, 38.06]], "species": ["Cr", "Cr", "Cr", "Cr", "Cr", "Cr", "Nb", "Nb", "Nb", "Nb", "Nb", "Nb", "Cr", "Cr", "Cr", "Cr", "Cr", "Cr", "Cr", "Nb", "Nb", "Nb", "Nb", "Nb", "Nb", "Cr", "Cr", "Cr", "Cr", "Cr", "P", "P", "P", "P", "P", "P", "Nb", "In", "In", "In", "In", "In", "In", "P", "P", "P", "P", "P", "P", "Al", "Al", "Al", "Al", "Al", "Al", "P", "P", "P", "P", "P", "P", "In", "In", "In", "In", "In", "In", "P", "P", "P", "P", "P", "P", "Al", "Al", "Al", "Al", "Al", "Al", "P", "P", "P", "P", "P", "P", "In", "In", "In", "In", "In", "In", "P", "P", "P", "P", "P", "P", "Al", "Al", "Al", "Al", "Al", "Al", "P", "P", "P", "P", "P", "P", "In", "In", "In", "In", "In", "In", "P", "P", "P", "P", "P", "P", "Al", "Al", "Nb", "Al", "Al", "Al", "Al", "Nb", "P", "P", "P", "P", "P", "P", "Cr", "Nb", "Cr", "Cr", "Nb", "Cr", "Nb", "Cr", "Nb", "Nb", "Nb", "Cr", "Cr", "Cr", "Cr", "Cr", "Cr", "Cr", "Nb", "Nb", "Nb", "Nb", "Cr", "Nb", "Cr", "Cr", "Cr", "Nb", "Cr", "Cr", "Cr", "Cr", "Cr", "Cr", "Cr", "Cr", "Nb", "Nb", "Nb", "Cr", "Cr", "Cr", "Nb", "Nb", "Nb", "Cr", "Cr", "Cr", "Cr", "Cr", "Cr", "Cr", "Cr", "Cr", "Nb", "Nb", "Nb", "Cr", "Cr", "Cr", "Nb", "Nb", "Nb", "Cr", "Cr", "Cr", "Cr", "Cr", "Cr", "Cr", "Cr", "Cr"], "cartesian_positions_angstrom": [[4.015, 6.027, -15.193], [0.006, 12.045, -15.191], [1.34, 10.024, -15.173], [6.693, 2.034, -15.174], [2.671, 8.031, -15.169], [5.361, 4.023, -15.171], [4.027, 1.52, -15.178], [4.008, 10.537, -15.178], [1.335, 5.501, -15.101], [6.698, 6.553, -15.105], [6.695, 9.517, -15.109], [1.339, 2.539, -15.11], [3.345, 3.994, -14.012], [4.69, 8.059, -14.014], [6.044, 12.04, -14.008], [1.995, 12.052, -14.008], [0.659, 8.031, -13.959], [7.374, 4.023, -13.956], [4.02, 12.044, -12.794], [2.629, 6.477, -12.707], [5.398, 5.58, -12.706], [7.989, 10.526, -12.698], [0.05, 1.532, -12.695], [5.32, 2.445, -12.618], [2.716, 9.613, -12.611], [5.328, 10.037, -12.549], [2.711, 2.014, -12.553], [0.003, 6.026, -12.526], [6.677, 8.063, -12.406], [1.357, 3.994, -12.402], [4.418, 7.919, -11.76], [3.614, 4.133, -11.757], [0.855, 8.114, -11.687], [7.175, 3.943, -11.681], [6.158, 0.095, -11.682], [1.884, 11.96, -11.683], [4.019, 0.005, -10.343], [6.193, 9.656, -9.979], [1.835, 2.407, -9.982], [1.849, 5.736, -9.952], [6.187, 6.319, -9.955], [2.047, 9.807, -9.737], [5.986, 2.246, -9.741], [4.019, 6.021, -8.447], [4.174, 10.091, -8.304], [3.854, 1.951, -8.312], [8.004, 2.025, -8.26], [0.026, 10.024, -8.259], [8.029, 6.025, -8.225], [4.039, 7.982, -7.06], [3.993, 4.063, -7.06], [8.026, 0.008, -6.996], [0.04, 8.026, -6.948], [7.992, 4.024, -6.949], [4.014, 12.041, -6.934], [6.036, 0.009, -5.688], [5.969, 4.003, -5.703], [6.022, 8.022, -5.712], [1.992, -0.009, -5.688], [2.01, 4.013, -5.713], [2.063, 8.032, -5.704], [6.018, 10.03, -4.14], [6.018, 2.006, -4.14], [6.018, 6.018, -4.14], [2.006, 10.03, -4.14], [2.006, 2.006, -4.14], [2.006, 6.018, -4.14], [0.0, 10.03, -2.588], [0.0, 2.006, -2.588], [0.0, 6.018, -2.588], [4.012, 10.03, -2.588], [4.012, 2.006, -2.588], [4.012, 6.018, -2.588], [0.0, 0.0, -1.294], [0.0, 4.012, -1.294], [0.0, 8.024, -1.294], [4.012, 12.035, -1.294], [4.012, 4.012, -1.294], [4.012, 8.024, -1.294], [6.018, 0.0, 0.0], [6.018, 4.012, 0.0], [6.018, 8.024, 0.0], [2.006, 0.0, 0.0], [2.006, 4.012, 0.0], [2.006, 8.024, 0.0], [6.018, 10.03, 1.552], [6.018, 2.006, 1.552], [6.018, 6.018, 1.552], [2.006, 10.03, 1.552], [2.006, 2.006, 1.552], [2.006, 6.018, 1.552], [0.0, 10.03, 3.104], [0.0, 2.006, 3.104], [0.0, 6.018, 3.104], [4.012, 10.03, 3.104], [4.012, 2.006, 3.104], [4.012, 6.018, 3.104], [0.0, 0.0, 4.398], [0.0, 4.012, 4.398], [0.0, 8.024, 4.398], [4.012, 12.035, 4.398], [4.012, 4.012, 4.398], [4.012, 8.024, 4.398], [6.01, 0.089, 5.713], [6.016, 3.95, 5.717], [6.019, 8.06, 5.724], [2.003, -0.04, 5.687], [2.017, 3.962, 5.658], [2.003, 8.032, 5.689], [2.028, 5.983, 7.151], [6.067, 5.995, 7.184], [5.985, 10.127, 7.238], [2.014, 1.971, 7.224], [1.944, 10.012, 7.28], [6.016, 2.018, 7.425], [0.065, 5.922, 8.77], [4.027, 5.912, 8.785], [0.104, 2.044, 8.868], [3.922, 1.92, 8.889], [3.95, 9.998, 8.911], [7.96, 10.183, 8.93], [3.39, 3.971, 10.127], [5.973, 8.886, 10.191], [0.525, 8.029, 10.202], [3.469, 7.889, 10.224], [3.423, 11.967, 10.272], [0.421, 3.985, 10.257], [0.559, 0.166, 10.267], [6.074, 6.252, 10.546], [1.212, 9.912, 11.826], [6.572, 1.95, 11.893], [5.502, 10.372, 11.926], [0.167, 6.21, 11.935], [2.902, 2.176, 11.965], [3.985, 5.956, 11.986], [2.018, 0.057, 12.469], [2.011, 4.51, 12.67], [4.722, 8.135, 12.691], [7.398, 4.066, 12.694], [2.112, 7.62, 12.725], [0.709, 2.08, 12.765], [7.301, 8.557, 12.796], [3.348, 10.129, 12.807], [4.798, 3.626, 12.821], [4.678, 0.584, 12.888], [7.429, 11.657, 12.906], [6.077, 6.075, 13.056], [1.361, 10.089, 14.126], [6.739, 2.096, 14.198], [2.703, 2.073, 14.204], [5.38, 10.086, 14.2], [0.079, 6.105, 14.208], [4.042, 6.099, 14.236], [0.72, 3.594, 15.276], [3.365, 8.6, 15.299], [3.355, 11.599, 15.297], [0.718, 0.586, 15.304], [2.049, 6.086, 15.351], [6.067, 4.574, 15.377], [3.384, 4.078, 15.364], [0.709, 8.116, 15.356], [7.389, 10.113, 15.364], [6.058, 7.618, 15.383], [4.725, 2.083, 15.374], [6.044, 0.083, 15.39], [0.046, 6.098, 16.651], [2.713, 2.083, 16.641], [5.375, 10.113, 16.646], [4.05, 6.092, 16.659], [6.733, 2.08, 16.65], [1.369, 10.104, 16.625], [7.384, 8.61, 17.88], [2.029, 4.591, 17.864], [4.696, 0.576, 17.865], [4.71, 8.105, 17.873], [7.397, 4.087, 17.876], [2.038, 0.074, 17.855], [2.054, 7.598, 17.865], [4.728, 3.583, 17.887], [7.409, 11.614, 17.865], [6.057, 6.094, 17.886], [0.71, 2.085, 17.859], [3.371, 10.106, 17.859], [4.046, 6.089, 19.134], [6.724, 2.08, 19.128], [1.376, 10.108, 19.124], [0.037, 6.095, 19.138], [2.71, 2.085, 19.126], [5.383, 10.109, 19.122], [3.366, 8.598, 20.382], [6.037, 4.584, 20.392], [0.699, 0.585, 20.37], [0.706, 8.1, 20.381], [3.376, 4.087, 20.4], [6.048, 0.08, 20.376], [6.059, 7.597, 20.378], [0.721, 3.593, 20.387], [3.389, 11.617, 20.383], [2.046, 6.095, 20.396], [4.71, 2.081, 20.398], [7.392, 10.109, 20.377], [0.036, 6.095, 21.609], [2.708, 2.093, 21.628], [5.376, 10.112, 21.608], [4.047, 6.083, 21.63], [6.721, 2.08, 21.607], [1.381, 10.103, 21.612]]}, "structure_relaxed_in_r2scan": {"lattice_angstrom": [[8.024, 0.0, 0.0], [0.0, 12.035, 0.0], [3.379, -1.941, 38.074]], "species": ["Cr", "Cr", "Cr", "Cr", "Cr", "Cr", "Nb", "Nb", "Nb", "Nb", "Nb", "Nb", "Cr", "Cr", "Cr", "Cr", "Cr", "Cr", "Cr", "Nb", "Nb", "Nb", "Nb", "Nb", "Nb", "Cr", "Cr", "Cr", "Cr", "Cr", "P", "P", "P", "P", "P", "P", "Nb", "In", "In", "In", "In", "In", "In", "P", "P", "P", "P", "P", "P", "Al", "Al", "Al", "Al", "Al", "Al", "P", "P", "P", "P", "P", "P", "In", "In", "In", "In", "In", "In", "P", "P", "P", "P", "P", "P", "Al", "Al", "Al", "Al", "Al", "Al", "P", "P", "P", "P", "P", "P", "In", "In", "In", "In", "In", "In", "P", "P", "P", "P", "P", "P", "Al", "Al", "Al", "Al", "Al", "Al", "P", "P", "P", "P", "P", "P", "In", "In", "In", "In", "In", "In", "P", "P", "P", "P", "P", "P", "Al", "Al", "Nb", "Al", "Al", "Al", "Al", "Nb", "P", "P", "P", "P", "P", "P", "Cr", "Nb", "Cr", "Cr", "Nb", "Cr", "Nb", "Cr", "Nb", "Nb", "Nb", "Cr", "Cr", "Cr", "Cr", "Cr", "Cr", "Cr", "Nb", "Nb", "Nb", "Nb", "Cr", "Nb", "Cr", "Cr", "Cr", "Nb", "Cr", "Cr", "Cr", "Cr", "Cr", "Cr", "Cr", "Cr", "Nb", "Nb", "Nb", "Cr", "Cr", "Cr", "Nb", "Nb", "Nb", "Cr", "Cr", "Cr", "Cr", "Cr", "Cr", "Cr", "Cr", "Cr", "Nb", "Nb", "Nb", "Cr", "Cr", "Cr", "Nb", "Nb", "Nb", "Cr", "Cr", "Cr", "Cr", "Cr", "Cr", "Cr", "Cr", "Cr"], "cartesian_positions_angstrom": [[4.017, 6.024, -15.216], [0.005, 12.048, -15.186], [1.364, 10.026, -15.167], [6.666, 2.034, -15.168], [2.663, 8.027, -15.185], [5.368, 4.027, -15.188], [4.012, 1.521, -15.195], [4.018, 10.535, -15.194], [1.314, 5.494, -15.075], [6.719, 6.561, -15.078], [6.706, 9.509, -15.081], [1.326, 2.548, -15.081], [3.348, 3.97, -14.046], [4.68, 8.083, -14.051], [6.048, 12.046, -14.016], [1.985, 12.045, -14.016], [0.628, 8.024, -13.921], [7.403, 4.031, -13.919], [4.017, 12.043, -12.866], [2.606, 6.43, -12.744], [5.423, 5.622, -12.746], [7.98, 10.484, -12.696], [0.052, 1.572, -12.695], [5.3, 2.418, -12.614], [2.73, 9.637, -12.613], [5.324, 10.032, -12.551], [2.706, 2.022, -12.552], [0.004, 6.026, -12.442], [6.66, 8.063, -12.278], [1.37, 3.992, -12.274], [4.378, 7.904, -11.782], [3.653, 4.149, -11.778], [0.88, 8.107, -11.611], [7.149, 3.947, -11.61], [6.184, 0.086, -11.672], [1.848, 11.968, -11.672], [4.014, 0.009, -10.441], [6.219, 9.65, -9.969], [1.807, 2.404, -9.968], [1.852, 5.646, -9.923], [6.175, 6.402, -9.925], [2.071, 9.837, -9.748], [5.958, 2.214, -9.749], [4.014, 6.021, -8.463], [4.197, 10.084, -8.294], [3.83, 1.956, -8.297], [7.978, 2.022, -8.256], [0.049, 10.022, -8.256], [8.024, 6.022, -8.217], [4.043, 7.985, -7.064], [3.983, 4.056, -7.066], [8.024, 0.003, -6.996], [0.049, 8.022, -6.948], [7.976, 4.021, -6.947], [4.012, 12.038, -6.94], [6.032, 0.008, -5.684], [5.956, 4.008, -5.695], [6.027, 8.021, -5.705], [1.992, -0.007, -5.684], [1.999, 4.016, -5.706], [2.069, 8.028, -5.695], [6.018, 10.03, -4.14], [6.018, 2.006, -4.14], [6.018, 6.018, -4.14], [2.006, 10.03, -4.14], [2.006, 2.006, -4.14], [2.006, 6.018, -4.14], [0.0, 10.03, -2.588], [0.0, 2.006, -2.588], [0.0, 6.018, -2.588], [4.012, 10.03, -2.588], [4.012, 2.006, -2.588], [4.012, 6.018, -2.588], [0.0, 0.0, -1.294], [0.0, 4.012, -1.294], [0.0, 8.024, -1.294], [4.012, 12.035, -1.294], [4.012, 4.012, -1.294], [4.012, 8.024, -1.294], [6.018, 0.0, 0.0], [6.018, 4.012, 0.0], [6.018, 8.024, 0.0], [2.006, 0.0, 0.0], [2.006, 4.012, 0.0], [2.006, 8.024, 0.0], [6.018, 10.03, 1.552], [6.018, 2.006, 1.552], [6.018, 6.018, 1.552], [2.006, 10.03, 1.552], [2.006, 2.006, 1.552], [2.006, 6.018, 1.552], [0.0, 10.03, 3.104], [0.0, 2.006, 3.104], [0.0, 6.018, 3.104], [4.012, 10.03, 3.104], [4.012, 2.006, 3.104], [4.012, 6.018, 3.104], [0.0, 0.0, 4.398], [0.0, 4.012, 4.398], [0.0, 8.024, 4.398], [4.012, 12.035, 4.398], [4.012, 4.012, 4.398], [4.012, 8.024, 4.398], [6.011, 0.091, 5.707], [6.015, 3.958, 5.703], [6.021, 8.068, 5.72], [2.001, -0.041, 5.699], [2.016, 3.964, 5.659], [2.003, 8.034, 5.701], [2.017, 5.978, 7.162], [6.062, 5.997, 7.178], [6.011, 10.134, 7.229], [2.028, 1.973, 7.233], [1.953, 10.004, 7.31], [6.006, 2.03, 7.402], [0.053, 5.959, 8.767], [4.028, 5.933, 8.777], [0.083, 2.082, 8.85], [3.941, 1.951, 8.9], [3.994, 9.99, 8.912], [7.955, 10.216, 8.951], [3.418, 3.992, 10.141], [5.973, 8.883, 10.215], [0.515, 8.066, 10.23], [3.474, 7.881, 10.222], [3.458, 11.978, 10.248], [0.453, 4.027, 10.212], [0.551, 0.215, 10.248], [6.02, 6.22, 10.59], [1.22, 9.929, 11.816], [6.542, 1.947, 11.892], [5.541, 10.382, 11.938], [0.141, 6.21, 11.921], [2.894, 2.181, 11.963], [3.938, 5.952, 11.966], [2.026, 0.046, 12.417], [1.968, 4.483, 12.637], [4.736, 8.129, 12.692], [7.36, 4.086, 12.664], [2.119, 7.657, 12.7], [0.685, 2.099, 12.799], [7.295, 8.527, 12.814], [3.358, 10.093, 12.841], [4.8, 3.652, 12.854], [4.669, 0.548, 12.896], [7.47, 11.698, 12.934], [6.038, 6.095, 13.104], [1.369, 10.122, 14.145], [6.734, 2.134, 14.204], [2.699, 2.048, 14.213], [5.405, 10.073, 14.22], [0.091, 6.073, 14.208], [4.009, 6.124, 14.239], [0.723, 3.597, 15.279], [3.35, 8.589, 15.291], [3.351, 11.588, 15.321], [0.737, 0.59, 15.318], [2.038, 6.075, 15.363], [6.068, 4.574, 15.395], [3.391, 4.075, 15.385], [0.708, 8.105, 15.362], [7.396, 10.115, 15.376], [6.063, 7.619, 15.397], [4.728, 2.077, 15.392], [6.042, 0.09, 15.401], [0.044, 6.093, 16.647], [2.714, 2.091, 16.626], [5.362, 10.118, 16.637], [4.065, 6.088, 16.643], [6.752, 2.068, 16.638], [1.362, 10.097, 16.618], [7.385, 8.61, 17.886], [2.041, 4.589, 17.874], [4.705, 0.569, 17.878], [4.7, 8.099, 17.874], [7.41, 4.082, 17.885], [2.049, 0.075, 17.855], [2.052, 7.597, 17.866], [4.727, 3.575, 17.906], [7.416, 11.615, 17.869], [6.06, 6.09, 17.9], [0.722, 2.084, 17.877], [3.364, 10.104, 17.878], [4.052, 6.088, 19.143], [6.733, 2.08, 19.145], [1.382, 10.104, 19.137], [0.031, 6.089, 19.154], [2.716, 2.084, 19.14], [5.382, 10.102, 19.125], [3.376, 8.588, 20.404], [6.035, 4.571, 20.421], [0.712, 0.579, 20.388], [0.716, 8.09, 20.396], [3.38, 4.088, 20.429], [6.052, 0.083, 20.394], [6.056, 7.597, 20.397], [0.733, 3.601, 20.41], [3.386, 11.618, 20.402], [2.063, 6.095, 20.415], [4.702, 2.077, 20.423], [7.396, 10.107, 20.371], [0.048, 6.087, 21.639], [2.698, 2.088, 21.676], [5.381, 10.124, 21.628], [4.072, 6.086, 21.676], [6.722, 2.086, 21.637], [1.383, 10.088, 21.636]]}}], "notes_on_the_results": {"notes": ["in cell 1 the two interfaces together are rich in the semiconductor's anions, as the search could choose among a face's endings and add atoms; a real contact with fewer to draw on could have another barrier", "in its cell the two crystals have mixed, so the interface isn't abrupt: the barrier there is that of the mixed layer found, and not of the contact's own crystal and face, and the interface energy includes the heat of that reaction, as far as this thin cell and short search let it go", "the search could add or remove atoms at the chemical potentials given, as if from a reservoir, and the interface energy includes what that gained; had the two crystals been their only source, with pure elements left over or the alloy's proportions shifted, the same cells would give 0.31 J/m², or less if those elements reacted in turn", "along (001) this ordered alloy is a stack of pure planes, and the search tried only three of each face's four endings, so which parent compound's layer meets the contact, and a surplus of up to a plane, may come from that limit or from only a slight preference"]}, "run_times": ["structure search with the learned potential PET-MAD, 2 runs (203 to 207 atoms): 1,114 to 1,147 s each on 16 vCPUs (AMD EPYC).", "r²SCAN relaxation in our DFT code (207 atoms): 414 s on 16 vCPUs (AMD EPYC).", "r²SCAN single point in our DFT code (207 atoms): 265 s on 60 vCPUs (AMD EPYC)."]}